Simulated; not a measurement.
{"formula": "C6H20CuMnO16", "space_group": "P-1", "property": "band gap", "method": {"name": "HSE06, without phonons or spin–orbit coupling", "program": "dft", "known_error": "In our tests on 44 magnetic insulators of 3d metals, HSE06 missed the measured gap, mostly an edge of absorption, by 0.7 eV on average, and was usually too wide."}, "notes": ["Excitations within a partly filled d shell can absorb light far below this gap.", "Coordinates of k are in the reciprocal axes of the conventional cell.", "The remaining notes are on the crystal's structure and ground state.", "r²SCAN binds monovalent Cu in oxides too weakly against divalent Cu and the metal, by about 0.1 eV for each Cu atom in our test against measurement. So it makes Cu₂O unstable against CuO and Cu, though the real one is stable.", "r²SCAN+U+rVV10 can choose the wrong magnetic order, or give one to a crystal that really has none."], "caution": "The crystal's structure or ground state is in some doubt; see the notes after the results.", "structure": {"cell": {"a": 5.217, "b": 7.431, "c": 10.147, "alpha": 106.65, "beta": 97.81, "gamma": 96.32}, "sites": [["Cu", "1a", 0, 0, 0], ["Mn", "1b", 0, 0, 0.5], ["H", "2i", 0.1511, 0.5496, 0.3006], ["H", "2i", 0.2354, 0.9739, 0.7412], ["H", "2i", 0.2637, 0.4748, 0.1418], ["H", "2i", 0.2645, 0.9621, 0.2792], ["H", "2i", 0.2841, 0.3591, 0.684], ["H", "2i", 0.2792, 0.2837, 0.8821], ["H", "2i", 0.3232, 0.7991, 0.6362], ["H", "2i", 0.3495, 0.3271, 0.5314], ["H", "2i", 0.4104, 0.8456, 0.3661], ["H", "2i", 0.4774, 0.1748, 0.9454], ["C", "2i", 0.133, 0.6295, 0.8709], ["C", "2i", 0.1429, 0.427, 0.2098], ["C", "2i", 0.2808, 0.2804, 0.2538], ["O", "2i", 0.1789, 0.8753, 0.6493], ["O", "2i", 0.2033, 0.7925, 0.9618], ["O", "2i", 0.2456, 0.1086, 0.1747], ["O", "2i", 0.2454, 0.8928, 0.3476], ["O", "2i", 0.2856, 0.5095, 0.8501], ["O", "2i", 0.302, 0.2614, 0.5978], ["O", "2i", 0.3008, 0.1586, 0.8907], ["O", "2i", 0.4386, 0.3356, 0.367]], "relaxed_in": "r²SCAN+U+rVV10 (U = 1.7 eV on Mn)", "starting_structure": "a measured one from the Crystallography Open Database"}, "values": {"band_gap_eV": 3.73, "gap_type": "direct", "valence_top_at": "zone-boundary point k = (0.5, −0.5, 0)", "conduction_bottom_at": "zone-boundary point k = (0.5, −0.5, 0)", "least_direct_gap_eV": 3.73, "sizes_of_the_largest_moments_within_atomic_spheres_μB": {"Mn": 4.29, "Cu": 0.78}}, "ground_state": {"method": "r²SCAN+U+rVV10", "program": "dft", "energy_above_hull_meV_per_atom": 48, "band_gap_eV": 1.72, "magnetic_order": "ferrimagnetic", "kind_of_order_is_decided_in_this_method": false}, "notes_on_the_results": {"notes": ["Both edges belong to the majority spin.", "The valence bands are as high at the zone-boundary point k = (0.5, 0, 0), to within 0.01 eV.", "The conduction bands are as low at the zone-boundary point k = (0.5, 0, −0.5), to within 0.01 eV.", "The remaining notes are on the crystal's structure and ground state.", "The magnetic order is undecided, since the lowest states are too close to rank with confidence."]}, "run_times": {"this_property": ["HSE06 single point with band energies (44 atoms, 24 k-points, bands at 4 k-points, spin-polarised): 38 s on 16 vCPUs (AMD EPYC)."]}}